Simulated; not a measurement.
{"series": "Exchange of Cp in YCp3 with a co-reactant, in the gas", "what_changes": "the co-reactant", "about": "These values are gathered from the members' own records, and the series may have further members that aren't given here. A pair of members is compared in the methods that have both. The methods disagree on it if two put it in opposite orders, each by more than any stated margin, and it's otherwise too close to tell if one is within that margin. Signs are counted likewise. A percentage is null where the mean size is within the margin. Agreement between methods doesn't show that they're right.", "quantities": [{"quantity": "the reaction's enthalpy at 298 K, in kJ/mol", "methods_and_checks": ["Single points, in Gaussian bases, on PBE0-D3(BJ) structures, with shared vibrational and spin–orbit terms. CCSD(T) is in a triple-zeta basis, with MP2's correction to quadruple zeta. A member may never have been made. The check that follows covers only the members that are marked as within it. On 30 measured exchange enthalpies (nearly all the mean, per ligand, of replacing all of a centre's halides, methyls or hydrides with HF or water), ωB97M-V is off by a mean of 5 kJ/mol (11%), and passes the marks that were set beforehand."], "members": [{"member": "HF, which leaves F on the centre and gives H–Cp", "ωB97M-V": -37.4, "PBE0-D3(BJ)": -37.6, "r²SCAN-D4": -46.0, "ωB97M(2)": -33.7, "CCSD(T)": -32.0}, {"member": "NH3, which leaves NH2 on the centre and gives H–Cp", "ωB97M-V": 89.1, "PBE0-D3(BJ)": 86.1, "r²SCAN-D4": 83.1, "ωB97M(2)": 91.3, "CCSD(T)": 86.0}, {"member": "H2O, which leaves OH on the centre and gives H–Cp", "ωB97M-V": 24.3, "PBE0-D3(BJ)": 25.2, "r²SCAN-D4": 19.3, "ωB97M(2)": 27.2, "CCSD(T)": 25.0}], "agreement": {"margin": 4.0, "all methods": {"on_each_member's_sign": {"agree": 3, "disagree": 0}, "on_each_pair's_order": {"agree": 3, "disagree": 0}}, "PBE0-D3(BJ) against ωB97M-V": {"on_each_member's_sign": {"agree": 3, "disagree": 0}, "on_each_pair's_order": {"agree": 3, "disagree": 0}, "mean_difference": -0.767, "mean_absolute_difference_as_percent_of_the_mean_size": 2.7, "mean_absolute_difference_in_changes_between_members_as_percent_of_their_mean_size": 3.1}, "r²SCAN-D4 against ωB97M-V": {"on_each_member's_sign": {"agree": 3, "disagree": 0}, "on_each_pair's_order": {"agree": 3, "disagree": 0}, "mean_difference": -6.53, "mean_absolute_difference_as_percent_of_the_mean_size": 13.0, "mean_absolute_difference_in_changes_between_members_as_percent_of_their_mean_size": 2.8}, "ωB97M(2) against ωB97M-V": {"on_each_member's_sign": {"agree": 3, "disagree": 0}, "on_each_pair's_order": {"agree": 3, "disagree": 0}, "mean_difference": 2.93, "mean_absolute_difference_as_percent_of_the_mean_size": 5.8, "mean_absolute_difference_in_changes_between_members_as_percent_of_their_mean_size": 1.2}, "CCSD(T) against ωB97M-V": {"on_each_member's_sign": {"agree": 3, "disagree": 0}, "on_each_pair's_order": {"agree": 3, "disagree": 0}, "mean_difference": 1.0, "mean_absolute_difference_as_percent_of_the_mean_size": 6.1, "mean_absolute_difference_in_changes_between_members_as_percent_of_their_mean_size": 6.7}}}, {"quantity": "the saddle point's enthalpy over the separate reactants at 298 K, in kJ/mol", "methods_and_checks": ["Single points, in Gaussian bases, on PBE0-D3(BJ) structures, with shared vibrational and spin–orbit terms. CCSD(T) is in a triple-zeta basis, with MP2's correction to quadruple zeta. A member may never have been made. The check that follows covers only the members that are marked as within it. A check on 9 measured activation energies (of β-hydride elimination from alkyls of B, Al and Ga, and of the decay of SiH4, Si2H6 and GeH4) missed its marks, as only 5 gave a saddle in PBE0. With ωB97M-V added for such saddles, 9 of the same cases give one, and ωB97M-V is off by a mean of 10 kJ/mol (6.3%), and most on Si2H6, whose saddle lies under its products. Its changes between like molecules are 83% off, and too few are clear for a verdict. Any complex of the two reactants isn't calculated here. Where a Lewis acid meets a base such as NH3 or H2O, the barrier from their complex can be higher by 100 kJ/mol or more."], "members": [{"member": "HF, which leaves F on the centre and gives H–Cp", "note": "The saddle lies below the separate reactants, which first bind to each other.", "ωB97M-V": -26.1, "PBE0-D3(BJ)": -33.3, "r²SCAN-D4": -47.0, "ωB97M(2)": -20.5, "CCSD(T)": -18.1}, {"member": "NH3, which leaves NH2 on the centre and gives H–Cp", "note": "In enthalpy the saddle lies below the separate products, so parting those takes more than this barrier.", "ωB97M-V": 68.8, "PBE0-D3(BJ)": 54.9, "r²SCAN-D4": 46.2, "ωB97M(2)": 70.9, "CCSD(T)": 66.8}, {"member": "H2O, which leaves OH on the centre and gives H–Cp", "note": "In enthalpy the saddle lies below the separate products, so parting those takes more than this barrier.", "ωB97M-V": 15.5, "PBE0-D3(BJ)": 5.9, "r²SCAN-D4": -6.8, "ωB97M(2)": 18.4, "CCSD(T)": 18.1}], "agreement": {"margin": 4.0, "all methods": {"on_each_member's_sign": {"agree": 2, "disagree": 1}, "on_each_pair's_order": {"agree": 3, "disagree": 0}}, "PBE0-D3(BJ) against ωB97M-V": {"on_each_member's_sign": {"agree": 3, "disagree": 0}, "on_each_pair's_order": {"agree": 3, "disagree": 0}, "mean_difference": -10.2, "mean_absolute_difference_as_percent_of_the_mean_size": 27.8, "mean_absolute_difference_in_changes_between_members_as_percent_of_their_mean_size": 7.1}, "r²SCAN-D4 against ωB97M-V": {"on_each_member's_sign": {"agree": 2, "disagree": 1}, "on_each_pair's_order": {"agree": 3, "disagree": 0}, "mean_difference": -21.9, "mean_absolute_difference_as_percent_of_the_mean_size": 59.6, "mean_absolute_difference_in_changes_between_members_as_percent_of_their_mean_size": 1.8}, "ωB97M(2) against ωB97M-V": {"on_each_member's_sign": {"agree": 3, "disagree": 0}, "on_each_pair's_order": {"agree": 3, "disagree": 0}, "mean_difference": 3.53, "mean_absolute_difference_as_percent_of_the_mean_size": 9.6, "mean_absolute_difference_in_changes_between_members_as_percent_of_their_mean_size": 3.7}, "CCSD(T) against ωB97M-V": {"on_each_member's_sign": {"agree": 3, "disagree": 0}, "on_each_pair's_order": {"agree": 3, "disagree": 0}, "mean_difference": 2.87, "mean_absolute_difference_as_percent_of_the_mean_size": 11.4, "mean_absolute_difference_in_changes_between_members_as_percent_of_their_mean_size": 10.5}}}]}